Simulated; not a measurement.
{"formula": "Rh2SiAs", "space_group": "Pmn2_1", "property": "relaxed structure and formation energy", "method": {"name": "r²SCAN", "program": "dft", "known_error": "On compounds other than oxides and halides in our tests, it missed measured formation enthalpies by 0.06 eV per atom and volumes by 1.6% on average. Its competing phases and elements may have used any of our builds. Put on one zero, their energies agreed within 0.13 meV per atom in nine of ten, but about one magnetic run in fifty ended in another state."}, "notes": ["A learned potential took the relaxation's first steps, and DFT finished it. No distortion of lower symmetry was looked for, except any that an order of spins or orbitals brings, so the crystal may be unstable against one.", "The hull is built from a list of measured and predicted phases of these elements, in the same method. Most of those were relaxed by a learned potential and then loosely by DFT, which in a few left the potential's cell as it was.", "In our tests the cohesive energies of 22 transition metals missed by 0.4 eV per atom on average, and a compound carries its elements' errors in proportion.", "The states at the Fermi level are averaged over about 0.1 eV.", "A label such as Rh1 counts that element's sites, in the structure's order.", "The formation energy is relative to fcc Rh, diamond Si and black As (not its usual form)."], "caution": "Some of these results are doubtful; see the notes after them.", "structure": {"cell": {"a": 3.508, "b": 5.496, "c": 6.099}, "sites": [["Rh", "2a", 0, 0.2471, 0], ["Rh", "2a", 0, 0.7556, 0.1006], ["Si", "2a", 0, 0.0563, 0.3847], ["As", "2a", 0, 0.5702, 0.7261]], "relaxed_in": "r²SCAN", "before_relaxation": {"source": "a calculated one from the Open Quantum Materials Database", "space_group": "Pmn2_1", "cell": {"a": 3.511, "b": 5.55, "c": 6.172}, "sites": [["Rh", "2a", 0, 0.2444, 0], ["Rh", "2a", 0, 0.7537, 0.103], ["Si", "2a", 0, 0.0568, 0.3847], ["As", "2a", 0, 0.5696, 0.7275]]}}, "values": {"formation_energy_eV_per_atom": -0.709, "energy_above_hull_meV_per_atom": 40, "cohesive_energy_eV_per_atom": 5.31, "band_gap_eV": 0.0, "states_at_fermi_level_per_eV_per_atom": 0.15, "unenhanced_sommerfeld_coefficient_mJ_per_K2_per_mol_of_atoms": 0.36, "density_g_per_cm3": 8.72, "volume_Å3_per_atom": 14.7, "magnetic_order": "none", "dimensions_of_bonding": 3, "is_polar": true, "nearest_neighbours_Å": {"Rh–Si": 2.39, "Rh–As": 2.44}, "neighbours": {"Rh1": "3 As (1 at 2.44 and 2 at 2.45 Å), 3 Si (2 at 2.52 and 1 at 2.57 Å) and 4 Rh (1 at 2.77, 1 at 2.86 and 2 at 3.00 Å)", "Rh2": "3 Si (1 at 2.39 and 2 at 2.42 Å), 3 As (1 at 2.50 and 2 at 2.62 Å) and 4 Rh (1 at 2.77, 1 at 2.86 and 2 at 3.00 Å)", "Si": "6 Rh at 2.39 to 2.57 Å and 2 As at 2.87 Å [1 more As at 3.39 Å]", "As": "6 Rh at 2.44 to 2.62 Å and 2 Si at 2.87 Å [distorted AsRh₆ trigonal prism]"}, "shortest_distances_of_other_pairs_Å": {"Si–Si": 3.51}, "lowest_mixture_of_other_formulas": [{"formula": "Rh3Si2", "space_group": "P-3m1", "share_of_atoms": 0.625, "formation_energy_eV_per_atom": -0.858, "structure_is_from": "the Materials Project"}, {"formula": "RhAs2", "space_group": "P2_1/c", "share_of_atoms": 0.375, "formation_energy_eV_per_atom": -0.568, "structure_is_from": "the Materials Project"}], "energy_above_that_mixture_meV_per_atom": 40}, "notes_on_the_results": {"notes": ["Through its 3 As, each Rh shares a face with 1 Rh, and corners with 12 Rh (Rh–As–Rh 73 to 133°). That count leaves out Si.", "Another structure of this formula, one from OQMD in space group P2_1/m, lies 1 meV per atom below the crystal, which counts as a tie, and has nearly the same volume.", "No lower state came from starting with parallel spins."]}, "run_times": {"relaxation_and_ground_state": ["The learned potential PET-MAD, first guess at the structure, which DFT may not use (8 atoms): 11 s on 4 vCPUs (AMD EPYC).", "r²SCAN single point, 5 runs (8 atoms): from 11 s (280 k-points, light settings) to 25 s (756 k-points) on 4 vCPUs (Intel Xeon), summing to 99 s.", "r²SCAN relaxation (8 atoms, 320 k-points, 7 steps): 8 s on 16 vCPUs (Intel Xeon).", "r²SCAN single point with band energies (8 atoms, 400 k-points, bands at 315 k-points): 9 s on 16 vCPUs (AMD EPYC).", "Together these used 12 vCPU-minutes."]}}